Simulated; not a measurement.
{"reaction": "[Ru(OH)(H₂O)₅]²⁺ + H⁺ + e⁻ ⇌ [Ru(H₂O)₆]²⁺", "what": "Reduction of Ru(III) with only water's ligands, at a net charge of +2, to Ru(II), with a proton for each electron", "about": "An equilibrium in water at 25 °C and infinite dilution, of the sort that decides what wet etches, cleans and polishes dissolve and keep in solution. A complex here has one central atom, and is given in its lowest form found, with whatever number of bound waters that has. Ions and ligands are crossed to fill series, so many of these species would really precipitate, polymerise or react further, or form too slowly to be seen, and none of that is considered.", "series": ["Reduction of M(III) with only water's ligands, at a net charge of +2, to M(II), with a proton for each electron", "Reduction of Ru(III) with only water's ligands, at a net charge of q, to Ru(II), with a proton for each electron"], "method": {"solvent": "There are two models of the water, both inside a continuum. The fuller one gives each solute 12 explicit outer waters, beyond any that are bound to its centre. The other has no outer waters. The continuum has no hydrogen bonds, and hydrates small or highly charged ions too weakly, so without outer waters a reaction that neutralises charge is often too favourable by many powers of ten.", "structures": "The learned potential OrbMol-v2, with a cheap continuum and corrections from DFT, searched the number of bound waters, the donors, the protons' places, the shape and the conformation. The lowest forms were then relaxed in B3LYP-D4 by PySCF, in C-PCM water with SMD's radii, with def2-SVP on H to F, def2-TZVP on heavier atoms (less the main groups' f functions), and diffuse functions on N, chalcogens and halogens. They were ranked by their free energy in ωB97M-V, the main method, less 8 kJ/mol for each bound water, which is our estimate of its gain from outer waters. The lowest was given outer waters, as were any close second and any likely form with one or two more bound waters, which may last only among outer ones. The lowest of those was then taken, by that method and the potential's vibrations, or by DFT's own where those were in doubt. It's used in every method. The model with no outer waters uses the form from which that cluster was begun, which needn't be its own lowest. Except under its clusters, a species is described below as it is with no outer waters.", "outer_waters": "The learned potential searched about 250 arrangements of the outer waters on that form, and B3LYP-D4 relaxed the whole of the likeliest cluster in which the solute keeps its protons and ligands. Its vibrations are from one-sided differences of DFT's forces, less the potential's estimate of their anharmonic error. A solute X has the chemical potential of X(H₂O)₁₂, less that of (H₂O)₁₂ at a twelfth of the liquid's concentration. One minimum so stands for the liquid's many arrangements. Bound waters may come off as it relaxes, which leaves more than 12 outer ones, and those further ones are subtracted at water's own chemical potential. The solute's conformation isn't searched again among the waters, so it may keep an inner hydrogen bond that they would really open. A free ligand, or an ion with only water's ligands, usually has the mean of two or three independent searches. Any CCSD(T) value with outer waters is ωB97M-V's, plus what CCSD(T) changes in the reaction without them, in which each proton is for this counted as H₃O⁺ less H₂O. There is none if a species has another form among the waters.", "free_energies": "All methods share the terms for nuclear motion: a rigid rotor with B3LYP-D4's unscaled harmonic vibrations, from differences of its forces, with Grimme's free-rotor entropy for modes under about 100 cm⁻¹. Small imaginary wavenumbers, which waters' nearly free turns often give, count as real. The terms include the spin's multiplicity and the symmetry number, which for a complex and its clusters is that of its donors on the nearest ideal polyhedron, halved if it's chiral and its ligand isn't. A linear complex has the whole molecule's, if that is larger. Other forms, conformers and orbital degeneracy aren't counted. Solutes are at 1 mol/L, and water is the pure liquid.", "energies": "Final energies are single points by PySCF, in the def2-TZVPD basis with density fitting, in SMD's continuum of water at 25 °C, with SMD18's radii for Br and I and at least 2 Å for each metal. Elements past Kr have def2's scalar-relativistic core potentials, and there is no other relativity, no spin–orbit coupling and no counterpoise correction. The second continuum is C-PCM, with 1.2 times the van der Waals radii (1.32 Å for H, and at least 2.4 Å for metals) and no surface tensions. The values in a vacuum are on the same structures. There most ions with two or more negative charges don't bind their last electrons, which only the basis holds in. Open shells are unrestricted. Several fillings of the centre's open shell were tried where its levels lie close. ", "water": "With outer waters, a water molecule's chemical potential is the step from (H₂O)₁₂ to (H₂O)₁₃, by the means of about 16 searches of each. Without them, it's that of one molecule in the continuum, at 55.34 mol/L.", "electrons": "The electron is at the standard hydrogen electrode, with H₂ gas at 1 bar calculated in the same method.", "properties": "Charges, spins and Wiberg's bond orders are of ωB97M-V's orbitals in SMD, in intrinsic atomic orbitals that are built on the free atoms' Hartree–Fock orbitals. The frontier levels are that calculation's too, where the lowest empty one is often a diffuse state, and the dipole is about the centre of mass.", "tests": "Of 464 species that were searched again with twice the starts, 13 came out over 14 kJ/mol lower with outer waters, which is 2.5 powers of ten in a constant, and 13 as much higher. The largest fall was 25 kJ/mol. Of 925 searches of outer waters on ions that had several, 1 ended over 25 kJ/mol above their middle one, or the lower of two. Such a stray is left out, but wouldn't be noticed in a complex with a ligand, which nearly always has only one. In 189 reactions with no outer waters, ωB97M-V/def2-QZVPPD was 2.9 kJ/mol from the main method on average (4.2% of their free energies' mean size). In 189 reactions with no outer waters, ωB97M-V by Psi4 was 0.9 kJ/mol from the main method on average (1.3% of their free energies' mean size).", "runs": "The runs below include those on rival forms, whose warnings needn't apply to the forms that are used."}, "doubts": ["Some of these results are doubtful; see the notes after them."], "results": [{"model": "with 12 outer waters", "equation": "[Ru(OH)(H₂O)₅]²⁺ + H⁺ + e⁻ ⇌ [Ru(H₂O)₆]²⁺", "known_error": "Against 76 potentials that were measured, or follow from measured constants, ωB97M-V's values with 12 outer waters were 0.20 V off on average (34% of their mean size), with a mean error of +0.12. The other methods' average misses were: PBE0-D3(BJ) 0.19, r²SCAN-D4 0.31, CCSD(T) 0.08 (on 12). Between like-charged cases that differ only in the ion or the ligand, the 104 changes were off by 35% of their measured mean size, and 96% of the 83 of 0.2 V or more had the right sign. Within one oxidation state, the 46 changes were off by 14% of their measured mean size, and 100% of the 35 of 0.2 V or more had the right sign. The check of ωB97M-V, whose marks were 0.3 V, 50% and 85%, was passed. For the 7 with this case's charges, the mean error was +0.11, with a standard deviation of 0.21. For the 5 with this ion, the mean error was +0.05, with a standard deviation of 0.07. For the 47 with only water's ligands, the mean error was +0.14, with a standard deviation of 0.27.", "scatter": "Independent searches of one solute's outer waters scatter by about 6 kJ/mol, which here is a standard deviation of about 0.05 in the value.", "standard potential against the hydrogen electrode, in V": {"ωB97M-V": 0.29, "PBE0-D3(BJ)": 0.06, "r²SCAN-D4": -0.36}, "agreement": "The 3 methods differ in sign, and span 0.65, or 224% of ωB97M-V's value. They share the structures and the model of the water, whose errors aren't in that spread."}, {"model": "with no outer waters", "equation": "[Ru(OH)(H₂O)₅]²⁺ + H⁺ + e⁻ ⇌ [Ru(H₂O)₆]²⁺", "known_error": "Against 76 potentials that were measured, or follow from measured constants, ωB97M-V's values with no outer waters were 0.47 V off on average (83% of their mean size), with a mean error of +0.43. The other methods' average misses were: PBE0-D3(BJ) 0.36, r²SCAN-D4 0.27, LC-ωPBE-D3(BJ) 0.44, CCSD(T) 0.29 (on 12). Between like-charged cases that differ only in the ion or the ligand, the 104 changes were off by 29% of their measured mean size, and 99% of the 83 of 0.2 V or more had the right sign. Within one oxidation state, the 46 changes were off by 18% of their measured mean size, and 100% of the 35 of 0.2 V or more had the right sign. The check of ωB97M-V, whose marks were 0.3 V, 50% and 85%, was missed. For the 7 with this case's charges, the mean error was +0.40, with a standard deviation of 0.06. For the 5 with this ion, the mean error was +0.47, with a standard deviation of 0.24. For the 47 with only water's ligands, the mean error was +0.43, with a standard deviation of 0.37.", "standard potential against the hydrogen electrode, in V": {"ωB97M-V": 0.71, "PBE0-D3(BJ)": 0.47, "r²SCAN-D4": 0.07, "LC-ωPBE-D3(BJ)": 0.57}, "agreement": "The 4 methods agree in sign, and span 0.64, or 90% of ωB97M-V's value. They share the structures and the model of the water, whose errors aren't in that spread.", "in_another_continuum": {"ωB97M-V in C-PCM": 0.98}}], "change_per_unit_of_pH_V": -0.059, "free_energy's_parts_kJ_per_mol, with H₂ as the reductant": {"ωB97M-V energy in a vacuum": -173.8, "ωB97M-V SMD solvation": 81.4, "B3LYP-D4 nuclear motion, with spin and symmetry": 23.8, "total with no outer waters": -68.6, "ωB97M-V change to the model with outer waters": 40.3, "total with 12 outer waters": -28.3}, "species": [{"species": "[Ru(OH)(H₂O)₅]²⁺", "spin": "doublet", "spins_tried": ["doublet"], "ωB97M-V_⟨S²⟩": 0.752, "coordination_number": 6, "shape": "octahedral", "opposite_each_other": ["H₂O and H₂O", "H₂O and H₂O", "H₂O and OH"], "bonds_to_the_centre": [{"donor": "OH", "B3LYP-D4_lengths_Å": [1.913], "ωB97M-V_bond_orders": [0.81]}, {"donor": "H₂O", "B3LYP-D4_lengths_Å": [2.064, 2.065, 2.101, 2.101, 2.124], "ωB97M-V_bond_orders": [0.36, 0.36, 0.33, 0.33, 0.28]}], "ωB97M-V_charges_e": {"Ru": 1.37, "H₂O, on average": 0.21, "OH": -0.44}, "ωB97M-V_spin_on_the_centre": 0.84, "most_positive_proton": {"on": "O", "ωB97M-V_charge_e": 0.451, "B3LYP-D4_bond_length_Å": 0.974}, "ωB97M-V_levels_eV": {"highest filled": -9.672, "lowest empty": -0.816}, "ωB97M-V_dipole_D": 8.97, "ωB97M-V_SMD_solvation_energy_kJ_per_mol": -991.3, "B3LYP-D4_zero_point_energy_kJ_per_mol": 374.0, "symmetry_number": 4, "searched": {"relaxations by the learned potential": 396, "constitutions ranked by DFT": 6, "forms that DFT began to relax": 10}, "B3LYP-D4_harmonic_wavenumbers_cm⁻¹": "88 116 136 151 162 164 172 183 191 200 207 214 239 278 336 366 418 419 426 432 459 529 544 604 619 662 700 755 774 815 851 1079 1588 1595 1601 1604 1634 3704 3707 3708 3711 3727 3736 3778 3779 3781 3783 3802", "B3LYP-D4_atoms_Å": "Ru 0.000 0.000 0.000; O -1.220 0.163 1.703; O -1.340 -1.418 -0.839; O 1.175 1.262 0.828; O 1.151 -0.112 -1.754; O -1.108 1.517 -0.855; O 1.044 -1.584 0.815; H -1.528 -0.685 2.068; H -0.775 0.619 2.440; H -2.278 -1.349 -0.593; H -1.313 -1.525 -1.805; H 1.972 1.421 0.294; H 1.800 -0.838 -1.760; H 1.662 0.694 -1.946; H -1.150 1.521 -1.828; H -2.023 1.601 -0.532; H 0.570 -2.099 1.492; H 1.412 -2.226 0.181", "its_clusters_with_outer_waters": [{"hydrogen_bonds_given_to_the_outer_waters": 11, "hydrogen_bonds_taken_from_them": 3, "ωB97M-V_charge_on_them_e": 0.67, "B3LYP-D4_bonds_to_the_centre_Å": {"OH": [1.973], "H₂O": [2.053, 2.057, 2.084, 2.095, 2.12]}, "ωB97M-V_chemical_potential_less_that_with_no_outer_waters_kJ_per_mol": -71.8}, {"hydrogen_bonds_given_to_the_outer_waters": 10, "hydrogen_bonds_taken_from_them": 3, "ωB97M-V_charge_on_them_e": 0.65, "B3LYP-D4_bonds_to_the_centre_Å": {"OH": [1.972], "H₂O": [2.043, 2.059, 2.089, 2.102, 2.118]}, "ωB97M-V_chemical_potential_less_that_with_no_outer_waters_kJ_per_mol": -68.8}, {"hydrogen_bonds_given_to_the_outer_waters": 10, "hydrogen_bonds_taken_from_them": 2, "ωB97M-V_charge_on_them_e": 0.68, "B3LYP-D4_bonds_to_the_centre_Å": {"OH": [1.974], "H₂O": [2.05, 2.057, 2.09, 2.1, 2.109]}, "ωB97M-V_chemical_potential_less_that_with_no_outer_waters_kJ_per_mol": -81.6}], "the_first_cluster's_B3LYP-D4_atoms_Å": "Ru 0.000 0.000 0.000; O -1.139 0.427 1.737; O -1.538 -1.198 -0.736; O 1.465 1.110 0.717; O 1.055 -0.429 -1.758; O -0.867 1.635 -0.890; O 0.834 -1.646 0.909; H -1.709 -0.327 2.046; H -0.540 0.698 2.486; H -2.453 -0.956 -0.421; H -1.592 -1.194 -1.730; H 2.342 0.766 0.447; H 1.791 -1.068 -1.590; H 1.449 0.369 -2.202; H -0.925 1.637 -1.885; H -1.748 1.881 -0.509; H 0.191 -2.349 1.241; H 1.549 -2.074 0.379; O -4.049 -0.533 -0.020; H -4.386 -0.634 -0.946; H -3.929 0.430 0.127; O 0.863 1.248 3.291; H 1.262 1.293 2.376; H 0.792 2.167 3.592; O -3.081 2.004 0.566; H -3.429 2.852 0.882; H -2.510 1.648 1.281; O -4.615 -0.891 -2.668; H -5.079 -0.169 -3.118; H -3.695 -0.866 -3.020; O 4.120 0.143 0.118; H 4.689 0.142 0.905; H 4.612 0.653 -0.545; O 1.856 1.825 -2.963; H 1.939 2.474 -2.212; H 2.663 1.901 -3.494; O -1.916 -0.922 -3.373; H -1.479 -0.058 -3.570; H -1.573 -1.555 -4.022; O -0.877 -3.386 1.851; H -1.133 -4.053 1.196; H -1.683 -2.832 1.990; O 1.920 3.349 -0.739; H 1.669 2.594 -0.142; H 1.161 3.952 -0.719; O -2.878 -1.569 2.252; H -3.479 -1.348 1.506; H -3.425 -1.573 3.053; O -0.778 1.565 -3.555; H -1.184 2.282 -4.066; H 0.197 1.726 -3.569; O 2.898 -2.117 -0.761; H 3.418 -2.849 -1.125; H 3.533 -1.428 -0.448"}, {"species": "[Ru(H₂O)₆]²⁺", "spin": "singlet", "spins_tried": ["singlet"], "coordination_number": 6, "shape": "octahedral", "bonds_to_the_centre": [{"donor": "H₂O", "B3LYP-D4_lengths_Å": [2.135, 2.136, 2.136, 2.136, 2.136, 2.136], "ωB97M-V_bond_orders": [0.29, 0.29, 0.29, 0.29, 0.29, 0.29]}], "ωB97M-V_charges_e": {"Ru": 0.95, "H₂O, on average": 0.18}, "most_positive_proton": {"on": "O", "ωB97M-V_charge_e": 0.436, "B3LYP-D4_bond_length_Å": 0.972}, "ωB97M-V_levels_eV": {"highest filled": -8.436, "lowest empty": 0.302}, "ωB97M-V_dipole_D": 0.05, "ωB97M-V_SMD_solvation_energy_kJ_per_mol": -910.0, "B3LYP-D4_zero_point_energy_kJ_per_mol": 397.6, "B3LYP-D4_symmetric_stretch_of_the_bonds_to_the_centre_cm⁻¹": 395, "symmetry_number": 24, "searched": {"relaxations by the learned potential": 264, "constitutions ranked by DFT": 4, "forms that DFT began to relax": 5}, "B3LYP-D4_harmonic_wavenumbers_cm⁻¹": "52 67 73 93 108 111 118 121 124 152 154 157 178 180 183 379 380 387 391 392 395 543 545 552 555 556 560 671 679 685 722 727 735 1591 1593 1593 1594 1594 1596 3730 3730 3731 3732 3732 3733 3800 3800 3800 3800 3801 3801", "B3LYP-D4_atoms_Å": "Ru 0.000 0.000 0.000; O -0.649 -1.916 -0.684; O 1.943 -0.758 0.462; O 0.650 1.916 0.684; O 0.621 0.562 -1.965; O -0.620 -0.561 1.965; O -1.943 0.758 -0.464; H -1.316 -1.873 -1.391; H 0.065 -2.470 -1.043; H 2.412 -1.139 -0.299; H 1.935 -1.461 1.133; H -0.065 2.474 1.034; H 1.310 1.873 1.397; H 0.977 -0.171 -2.495; H 1.316 1.241 -1.971; H -0.979 0.171 2.494; H -1.313 -1.244 1.972; H -2.421 1.119 0.301; H -1.932 1.475 -1.120", "its_clusters_with_outer_waters": [{"hydrogen_bonds_given_to_the_outer_waters": 12, "hydrogen_bonds_taken_from_them": 4, "ωB97M-V_charge_on_them_e": 0.64, "B3LYP-D4_bonds_to_the_centre_Å": {"H₂O": [2.15, 2.151, 2.154, 2.156, 2.156, 2.159]}, "ωB97M-V_chemical_potential_less_that_with_no_outer_waters_kJ_per_mol": -32.8}, {"hydrogen_bonds_given_to_the_outer_waters": 12, "hydrogen_bonds_taken_from_them": 5, "ωB97M-V_charge_on_them_e": 0.59, "B3LYP-D4_bonds_to_the_centre_Å": {"H₂O": [2.145, 2.152, 2.152, 2.159, 2.161, 2.165]}, "ωB97M-V_chemical_potential_less_that_with_no_outer_waters_kJ_per_mol": -34.3}, {"hydrogen_bonds_given_to_the_outer_waters": 12, "hydrogen_bonds_taken_from_them": 5, "ωB97M-V_charge_on_them_e": 0.61, "B3LYP-D4_bonds_to_the_centre_Å": {"H₂O": [2.147, 2.152, 2.154, 2.155, 2.155, 2.16]}, "ωB97M-V_chemical_potential_less_that_with_no_outer_waters_kJ_per_mol": -34.3}], "the_first_cluster's_B3LYP-D4_atoms_Å": "Ru 0.000 0.000 0.000; O -0.250 -1.708 -1.288; O 1.584 -0.990 1.083; O 0.249 1.709 1.291; O 1.396 0.783 -1.438; O -1.399 -0.778 1.435; O -1.586 0.988 -1.076; H -0.659 -1.425 -2.153; H 0.590 -2.186 -1.493; H 2.415 -0.926 0.555; H 1.426 -1.965 1.184; H -0.591 2.196 1.485; H 0.638 1.427 2.158; H 2.250 0.297 -1.365; H 1.599 1.726 -1.244; H -2.253 -0.288 1.348; H -1.601 -1.721 1.245; H -2.409 0.933 -0.529; H -1.422 1.960 -1.187; O 1.481 3.342 -0.488; H 2.203 3.943 -0.252; H 1.193 2.895 0.344; O 1.443 0.506 3.381; H 1.657 -0.152 2.679; H 2.296 0.871 3.661; O -1.492 -0.589 -3.352; H -2.350 -1.025 -3.561; H -1.698 0.100 -2.684; O -1.150 3.667 -1.132; H -0.173 3.757 -1.031; H -1.411 4.246 -1.864; O -2.049 3.176 1.426; H -2.142 3.924 2.034; H -1.856 3.560 0.540; O 3.465 -0.904 -0.893; H 4.431 -0.886 -0.962; H 3.165 -1.788 -1.212; O -1.473 -3.344 0.486; H -2.186 -3.951 0.239; H -1.181 -2.889 -0.341; O -6.197 0.732 0.994; H -6.616 0.753 0.119; H -6.516 -0.091 1.396; O 1.157 -3.663 1.123; H 1.420 -4.240 1.855; H 0.179 -3.754 1.023; O -3.453 0.881 0.873; H -3.179 1.761 1.212; H -4.437 0.833 0.915; O 2.067 -3.165 -1.425; H 2.195 -3.909 -2.032; H 1.868 -3.554 -0.542; O -3.855 -1.901 -4.012; H -4.644 -1.336 -3.979; H -4.058 -2.636 -3.412"}], "notes_on_the_results": {"doubts": ["[Ru(H₂O)₆]²⁺: In a cluster with outer waters: It has an imaginary wavenumber of 140i cm⁻¹, which was counted as real, so it may not be a minimum."]}, "run_times": ["a search by a learned potential (OrbMol-v2, with a cheap continuum), with single points by B3LYP-D4 in C-PCM water in PySCF, 4 runs (3 to 19 atoms): 18 to 175 s each on 8 vCPUs (AMD EPYC, Intel Xeon).", "relaxation of the likeliest forms by B3LYP-D4 in C-PCM water, in PySCF, 3 runs (18 to 19 atoms): 277 to 1,260 s each on 8 vCPUs (AMD EPYC, Intel Xeon).", "a search by a learned potential (OrbMol-v2, with a cheap continuum), with single points and forces by B3LYP-D4 in C-PCM water in PySCF, 2 runs (18 to 19 atoms): 106 to 185 s each on 8 vCPUs (AMD EPYC, Intel Xeon).", "relaxation of the likeliest forms by B3LYP-D4 in C-PCM water, in PySCF (3 atoms): 17 s on 4 vCPUs (AMD EPYC).", "vibrations by B3LYP-D4 in C-PCM water, in PySCF, 2 runs (2 to 3 atoms): 5 to 7 s each on 4 vCPUs (AMD EPYC).", "def2-TZVPD single points in PySCF, in four functionals in SMD water, and in ωB97M-V also in C-PCM and a vacuum, 9 runs (2 to 19 atoms): 5 to 556 s each on 4 vCPUs (AMD EPYC, Intel Xeon).", "vibrations by B3LYP-D4 in C-PCM water, in PySCF, 2 runs (18 to 19 atoms): 299 to 309 s each on 16 vCPUs (AMD EPYC, Intel Xeon).", "a search of outer waters by a learned potential (OrbMol-v2, with a cheap continuum), 6 runs (54 to 55 atoms): 626 to 1,328 s each on 32 vCPUs (AMD EPYC, Intel Xeon).", "relaxation with outer waters by B3LYP-D4 in C-PCM water, in PySCF, 6 runs (54 to 55 atoms): 614 to 1,677 s each on 16 vCPUs (AMD EPYC, Intel Xeon).", "vibrations with outer waters by B3LYP-D4 in C-PCM water, in PySCF, 15 runs (54 to 55 atoms): 1,460 to 2,234 s each on 32 vCPUs (AMD EPYC, Intel Xeon).", "def2-TZVPD single points in PySCF, in three functionals in SMD water, 6 runs (54 to 55 atoms): 949 to 1,838 s each on 16 vCPUs (AMD EPYC, Intel Xeon).", "relaxation by B3LYP-D4 in C-PCM water, in PySCF (2 atoms): 17 s on 4 vCPUs (AMD EPYC)."]}